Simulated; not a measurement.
{"formula": "Rb2NaHoF6", "space_group": "I4/m", "property": "point defect", "of": {"defect": "Nd on Na's site"}, "method": {"name": "HSE06 supercell at one k-point, with the atoms held where r²SCAN left them after a search in PBEsol, and corrected for its size, with the 4f electrons of Nd held in the core, as many as Nd³⁺ has", "program": "VASP 6.6.1, with our DFT code for the band gap and the permittivities, and pydefect 0.10.1 for the correction", "known_error": "This sort of defect wasn't checked systematically, but donors' levels deeper than 0.1 eV were 0.3 eV from measured ones on average, and anion vacancies' 0.5 eV; any level at which the 4f shell of Nd gains or loses an electron is missing, and so is any charge that needs one."}, "notes": ["Charges from +2 to −2 were calculated, in a supercell of 60 atoms whose images lie 10.8 Å apart. There, at one mean-value k-point, away from Γ, VASP relaxed 19 defect structures with PBEsol, and then, with r²SCAN, the best at each charge that the defect held. A relaxation stops, often at its first step in the second functional, once it is predicted to gain under 4 meV more in the first or 8 meV in the second, and that gain is counted. One that runs out of steps may have up to 50 meV left. The size correction (after Kumagai and Oba) uses a static permittivity of 8.1 to 9.1 by axis.", "The 4f electrons of Nd are held in the core, so any band edge, level or trapping that they would bring is left out.", "Only the nearest neighbours are listed, so longer bonds may be left out.", "The remaining notes are on the crystal's structure and ground state.", "Ho is calculated as trivalent, with its 4f electrons held in the core, so their moment and levels are left out. Its PAW file is pslibrary's, regenerated with an added f projector that was set by agreement with VASP.", "The gap in r²SCAN is usually too narrow, but the 4f levels that are left out, above all Pr's and Tb's, can really lie inside a wide gap, and make the real one narrower still."], "caution": "Some of these results are doubtful; see the notes after them.", "values": {"host_band_gap_eV": 8.89, "stable_charges": [2, 1, 0, -1], "transition_levels": [{"charges": "+2/+1", "above_valence_band_eV": 7.32, "below_conduction_band_eV": 1.57}, {"charges": "+1/0", "above_valence_band_eV": 7.99, "below_conduction_band_eV": 0.9}, {"charges": "0/-1", "above_valence_band_eV": 8.37, "below_conduction_band_eV": 0.52}]}, "structure": {"cell": {"a": 6.21, "c": 8.842}, "sites": [["Rb", "4d", 0, 0.5, 0.25], ["Na", "2a", 0, 0, 0], ["Ho", "2b", 0, 0, 0.5], ["F", "4e", 0, 0, 0.2569], ["F", "8h", 0.2311, 0.2824, 0]], "relaxed_in": "r²SCAN", "starting_structure": "a calculated one from the Materials Project"}, "ground_state": {"method": "r²SCAN", "program": "our DFT code", "energy_above_hull_meV_per_atom": 0, "magnetic_order_without_4f_moments": "none"}, "notes_on_the_results": {"notes": ["VASP then ran HSE06 on five of the defect's structures and on the perfect cell, with the atoms held. Those are the states that were stable in r²SCAN or might become so, and the hybrid hasn't tested any other charge. The valence-band top is the perfect cell's highest level, moved by r²SCAN's step from its k-point to the true top, and the gap of 8.9 eV is HSE06's by our DFT code. The 4f electrons of Ho are held in the core, so any band edge, level or trapping that they would bring is left out.", "As the Fermi level rises through the gap, the defect's charge goes from +2 to +1, then 0, then −1. (+2/+1) lies 7.32 eV above the valence-band top and 1.57 eV below the conduction-band bottom. (+1/0) lies 7.99 eV above the valence-band top and 0.90 eV below the conduction-band bottom. (0/−1) lies 8.37 eV above the valence-band top and 0.52 eV below the conduction-band bottom.", "Counting from the valence-band top, the study from r²SCAN's energies, in the same gap, has (+2/+1) at 7.20 eV; (+1/0) at 7.95 eV; (0/−1) at 8.24 eV.", "At a charge of +2, it has 6 F at 2.25 Å, where Na had 6 F at 2.27 Å. At a charge of +1, with one unpaired electron and 63% of the atoms' spin on one Nd and one Rb, it has 6 F at 2.28 to 2.38 Å, where Na had 6 F at 2.27 Å, and one F atom has moved 1.0 Å off its site. At a charge of 0, it has 6 F at 2.28 to 2.43 Å, where Na had 6 F at 2.27 Å, and 2 F atoms have moved 0.8 to 1.1 Å off their sites. At a charge of −1, with one unpaired electron and 69% of the atoms' spin on one Ho, one Nd and one Rb, it has 6 F at 2.34 to 2.44 Å, where Na had 6 F at 2.27 Å, and lies 0.3 Å off the site, and 3 F atoms have moved 0.9 to 1.1 Å off their sites.", "HSE06 often makes so wide a gap too narrow, by a few tenths of an eV or, in the widest, by over 2 eV, so levels may lie further from one edge or both than is given, and one just inside the true gap may be missed."]}, "run_times": {"this_property": ["Our DFT code, r²SCAN single point (10 atoms, 4×4×4 k-mesh): 11 s on 4 vCPUs (Intel Xeon).", "Our DFT code, HSE06 single point with band energies (10 atoms, 3×3×3 k-mesh, bands at 3 k-points): 26 s on 16 vCPUs (Intel Xeon).", "Our DFT code, r²SCAN single point with band energies (10 atoms, 5×5×5 k-mesh, bands at 4 k-points): 11 s on 4 vCPUs (Intel Xeon).", "Our DFT code, r²SCAN DFPT Γ-point phonons, permittivity and Born charges with their ground state (10 atoms, 4×4×4 k-mesh): 1.8 min on 16 vCPUs (AMD EPYC).", "pydefect, finite-size charge corrections, 24 runs: 2 to 4 s each on 4 vCPUs, summing to 55 s.", "Its runs, timed or not, include those on the perfect crystal, and the semilocal search for the defect's structures."]}}